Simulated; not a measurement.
{"material": "amorphous SiO₂/largely crystalline HfO₂ with an oxide layer of Ra", "family": "dipole layers between amorphous silica and largely crystalline hafnia", "design": {"dopant": "Ra", "codopant": null, "share": 50}, "added_cations_1e14_per_cm2": {"Ra": 7.26}, "method": "Learned potentials made this structure. NEP89 quenched the two films, and PET-MAD relaxed them, and then, with every mass set to 25 u, melted the middle of the stack at 5000 K, held it at 3200 K for 4.5 ps, cooled it to 1400 K in 9 ps and then to 100 K, and relaxed it. r²SCAN at 500 eV (PAW, Γ point, dipole correction) then relaxed it for up to 12 steps, towards 0.12 eV/Å. Atoms tagged 0 stayed where the potentials put them, and those tagged 2 moved as one body. The undoped stacks' and crystalline oxides' values were calculated beforehand in the DFT code, with the same PAW files. A threshold shift is the vacuum step of a blank, which is the same stack with a layer of HfO₂, less this stack's.", "check_against_measurements": "This method missed its check: for six elements, differences between mean shifts were 0.32 V off, where 0.25 was allowed and predicting no change gives 0.44. That supports a large change's direction, and not its size. The other quantities are unchecked. No measured shift was compared for Ra.", "limits": "There is no silicon channel, gate metal or fixed charge, and the layer was put at the interface by hand. The potentials have no explicit long-range electrostatics. PET-MAD's energies favour large dipoles more than r²SCAN's do, so it probably exaggerates differences between layers. The slab's free faces can set its gap. The melt's height is fixed by an assumed volume for each oxide, which the added thickness mostly repeats.", "note": "This is one small glass. Its step scatters from glass to glass by 0.6 to 1.2 V, depending on the layer, so only the mean of many is a prediction. A state's shares are as the DFT code divides it among the atoms, and another division would give other shares.", "zero_of_the_shifts": "The blank only adds HfO₂ to HfO₂, which should shift nothing, yet its vacuum step lies 0.26 ± 0.05 V from that of the stack with no layer, for an unknown cause. So the zero of these shifts is unsure by about that much, and those from the blank were mostly more negative than the measured ones.", "threshold_shift_of_all_cells_V": {"mean": -1.057, "standard_error": 0.083, "cells": 127, "mean_from_the_stack_with_no_layer": -0.793}, "r2SCAN": {"vacuum_step_hafnia_less_silica_eV": 1.191, "slab_gap_eV": 2.757, "highest_filled_state_shares": {"O": 0.95, "Si": 0.0, "Hf": 0.05, "Ra": 0.0}, "lowest_empty_state_shares": {"O": 0.59, "Si": 0.1, "Hf": 0.11, "Ra": 0.2}, "threshold_shift_V": -1.738, "largest_force_left_eV_per_angstrom": 0.088, "dopants": {"Ra": {"effective_coordination_number": 5.79, "oxygen_bond_angstrom": 2.78, "share_of_its_oxygens_on_Si": 0.27, "share_of_its_oxygens_on_Hf": 0.82}}, "Si_O_Si_bridges": 43, "oxygens_on_one_Si": 10, "O_O_bonds": 0}, "structure_from_the_learned_potentials": {"cell_angstrom": [10.5, 10.5, 30.0], "elements": "O O Si Si O O O O O Si O O O Si Si Si O O Si O Si O O Si O Si O Si O O O O O O O Si Si O Si O Si Si Si O O O Si Si O Si O O O O Si O O Si O O O O O O Si O O O O O Si O Hf O O O O Hf Hf Hf O O O O O Hf O Hf O Hf O O O O Hf Hf O O Hf O O O Hf Hf Hf O O O O Hf O O Hf O O Hf Hf O O O O O O O O Hf O Hf O O O O Hf O O O Hf Hf O Hf O O Hf O O O Ra Ra O Ra O Ra O O O Ra Ra O Ra Ra", "tags": "0101110001010011111010110011101101100000001000010100000110111011010100112212122211112121211122221212111212221122211211221221111211121221222112121111111111111111", "positions_angstrom": [[4.548, 9.423, 6.188], [9.82, 3.498, 9.267], [1.286, 8.733, 8.797], [0.401, 2.358, 9.707], [3.02, 3.421, 12.693], [4.306, 10.132, 9.643], [8.358, 1.677, 8.358], [8.595, 7.397, 7.651], [8.01, 4.345, 7.463], [4.413, 6.183, 10.159], [7.079, 8.586, 5.698], [10.232, 1.138, 10.578], [4.397, 6.359, 8.575], [4.321, 5.8, 7.078], [6.36, 8.442, 12.994], [4.094, 2.25, 12.315], [9.221, 9.091, 9.823], [1.374, 4.394, 16.166], [9.019, 10.208, 13.574], [0.946, 1.65, 8.34], [9.37, 7.604, 9.062], [2.76, 8.645, 8.109], [6.01, 1.436, 9.622], [7.066, 6.928, 10.609], [8.089, 6.135, 5.472], [7.242, 4.876, 6.118], [5.953, 5.759, 10.533], [4.387, 1.284, 9.472], [4.129, 7.705, 10.811], [6.336, 0.711, 5.216], [6.427, 8.246, 9.841], [5.67, 2.636, 12.536], [6.229, 2.314, 7.255], [5.753, 9.606, 11.891], [10.096, 4.219, 18.234], [0.662, 1.818, 6.729], [0.393, 9.435, 6.122], [3.767, 2.085, 8.19], [6.037, 2.273, 5.658], [2.039, 2.406, 6.153], [8.977, 3.139, 7.927], [6.831, 1.205, 8.256], [10.231, 10.026, 10.71], [0.237, 0.528, 5.823], [6.647, 10.227, 7.635], [4.456, 2.57, 5.517], [3.451, 2.866, 6.772], [5.102, 8.989, 10.448], [1.895, 8.942, 5.68], [2.214, 4.298, 11.498], [9.952, 2.892, 6.644], [6.951, 3.549, 5.146], [3.434, 4.455, 7.054], [9.718, 8.455, 5.529], [8.378, 7.651, 6.064], [3.729, 1.877, 10.794], [1.48, 3.178, 10.569], [3.227, 8.516, 6.535], [8.347, 1.16, 13.26], [9.938, 9.702, 12.291], [9.809, 9.949, 14.921], [3.613, 6.975, 6.208], [5.18, 8.154, 13.976], [4.04, 0.948, 13.291], [6.135, 9.835, 6.137], [8.553, 6.605, 10.084], [0.512, 7.299, 8.973], [7.165, 7.28, 12.21], [0.296, 9.447, 7.735], [5.799, 5.492, 6.512], [1.133, 4.341, 17.838], [1.236, 9.504, 10.247], [1.524, 0.216, 23.324], [5.359, 8.97, 22.845], [9.697, 0.656, 19.595], [0.156, 0.219, 24.797], [1.289, 7.696, 20.762], [9.361, 1.965, 24.424], [1.523, 7.216, 23.323], [9.361, 8.964, 24.427], [1.296, 8.656, 18.278], [2.076, 3.139, 18.352], [6.755, 0.097, 21.196], [4.544, 0.631, 17.422], [5.404, 7.219, 24.803], [2.758, 7.21, 19.488], [8.216, 0.215, 24.853], [5.488, 5.557, 20.63], [2.636, 1.966, 23.041], [2.784, 9.985, 17.534], [4.074, 7.182, 20.986], [6.637, 3.764, 21.272], [0.157, 7.218, 24.798], [8.216, 3.716, 24.851], [4.108, 8.964, 24.428], [6.773, 7.216, 23.329], [7.27, 6.428, 16.591], [0.109, 5.471, 22.84], [6.312, 0.937, 13.34], [7.884, 1.966, 23.041], [7.854, 0.019, 17.394], [1.544, 0.404, 21.235], [5.968, 5.238, 17.452], [1.524, 3.716, 23.324], [7.877, 10.19, 19.477], [8.215, 7.215, 24.854], [5.404, 0.218, 24.802], [7.885, 5.467, 23.04], [6.164, 3.33, 16.883], [5.644, 1.996, 20.761], [7.887, 8.965, 23.041], [5.405, 3.718, 24.803], [4.108, 5.465, 24.429], [6.643, 7.122, 21.218], [1.439, 3.424, 21.117], [4.109, 1.964, 24.43], [6.335, 1.412, 17.252], [9.27, 8.691, 19.469], [0.109, 8.97, 22.841], [5.358, 5.47, 22.846], [4.223, 0.549, 20.579], [0.156, 3.717, 24.796], [2.963, 3.716, 24.851], [6.942, 1.686, 19.177], [1.16, 6.929, 14.997], [2.598, 6.33, 16.254], [4.297, 5.398, 16.024], [6.773, 0.215, 23.33], [1.725, 0.633, 18.783], [3.243, 8.216, 16.388], [4.442, 5.952, 18.754], [2.964, 0.215, 24.852], [5.077, 9.071, 20.702], [0.109, 1.97, 22.839], [2.637, 8.966, 23.037], [3.735, 8.884, 19.101], [9.36, 5.466, 24.426], [6.772, 3.716, 23.329], [5.357, 1.971, 22.845], [2.522, 2.063, 20.215], [6.224, 1.039, 15.22], [2.963, 7.215, 24.851], [0.632, 9.647, 19.992], [2.636, 5.466, 23.039], [7.537, 9.361, 13.696], [6.899, 5.259, 19.199], [10.188, 5.08, 13.984], [3.554, 2.743, 15.719], [3.382, 5.077, 10.665], [9.149, 6.404, 20.521], [4.215, 3.248, 20.238], [10.212, 1.398, 16.868], [1.714, 5.911, 18.113], [1.216, 5.297, 12.191], [6.366, 8.917, 19.187], [9.409, 2.928, 20.658], [5.892, 8.553, 16.521], [2.01, 0.342, 15.915], [9.677, 7.856, 16.745], [2.434, 9.181, 13.794]]}, "structure_after_r2SCAN": {"cell_angstrom": [10.5, 10.5, 30.0], "elements": "O O Si Si O O O O O Si O O O Si Si Si O O Si O Si O O Si O Si O Si O O O O O O O Si Si O Si O Si Si Si O O O Si Si O Si O O O O Si O O Si O O O O O O Si O O O O O Si O Hf O O O O Hf Hf Hf O O O O O Hf O Hf O Hf O O O O Hf Hf O O Hf O O O Hf Hf Hf O O O O Hf O O Hf O O Hf Hf O O O O O O O O Hf O Hf O O O O Hf O O O Hf Hf O Hf O O Hf O O O Ra Ra O Ra O Ra O O O Ra Ra O Ra Ra", "tags": "0101110001010011111010110011101101100000001000010100000110111011010100112212122211112121211122221212111212221122211211221221111211121221222112121111111111111111", "positions_angstrom": [[4.548, 9.423, 6.188], [9.833, 3.508, 9.244], [1.286, 8.733, 8.797], [0.414, 2.376, 9.72], [3.082, 3.499, 12.67], [4.287, 10.164, 9.542], [8.358, 1.677, 8.358], [8.595, 7.397, 7.651], [8.01, 4.345, 7.463], [4.338, 6.238, 10.183], [7.079, 8.586, 5.698], [10.219, 1.146, 10.542], [4.397, 6.359, 8.575], [4.321, 5.8, 7.078], [6.281, 8.645, 12.967], [4.184, 2.354, 12.321], [9.213, 9.101, 9.795], [1.36, 4.787, 16.303], [9.012, 10.355, 13.536], [0.946, 1.65, 8.34], [9.353, 7.6, 9.087], [2.76, 8.645, 8.109], [6.016, 1.458, 9.607], [6.996, 7.004, 10.635], [8.089, 6.135, 5.472], [7.242, 4.876, 6.118], [5.875, 5.827, 10.593], [4.391, 1.304, 9.489], [4.058, 7.775, 10.745], [6.336, 0.711, 5.216], [6.37, 8.27, 9.772], [5.747, 2.794, 12.44], [6.229, 2.314, 7.255], [5.693, 9.7, 11.781], [10.18, 4.558, 18.424], [0.662, 1.818, 6.729], [0.393, 9.435, 6.122], [3.767, 2.085, 8.19], [6.037, 2.273, 5.658], [2.039, 2.406, 6.153], [8.977, 3.139, 7.927], [6.831, 1.205, 8.256], [10.216, 10.037, 10.699], [0.237, 0.528, 5.823], [6.647, 10.227, 7.635], [4.456, 2.57, 5.517], [3.451, 2.866, 6.772], [5.06, 9.035, 10.403], [1.895, 8.942, 5.68], [2.142, 4.325, 11.561], [9.952, 2.892, 6.644], [6.951, 3.549, 5.146], [3.434, 4.455, 7.054], [9.718, 8.455, 5.529], [8.378, 7.651, 6.064], [3.766, 1.876, 10.825], [1.504, 3.173, 10.568], [3.227, 8.516, 6.535], [8.413, 1.314, 13.163], [9.893, 9.734, 12.261], [9.833, 10.106, 14.856], [3.613, 6.975, 6.208], [5.129, 8.419, 13.987], [4.17, 1.128, 13.38], [6.135, 9.835, 6.137], [8.475, 6.635, 10.079], [0.512, 7.299, 8.973], [7.097, 7.457, 12.202], [0.296, 9.447, 7.735], [5.799, 5.492, 6.512], [1.201, 4.728, 17.977], [1.22, 9.522, 10.224], [1.59, 0.675, 23.448], [5.425, 9.429, 22.969], [9.718, 1.041, 19.67], [0.222, 0.679, 24.921], [1.33, 8.086, 20.91], [9.427, 2.425, 24.548], [1.59, 7.675, 23.447], [9.427, 9.423, 24.551], [1.222, 9.11, 18.357], [2.168, 3.525, 18.436], [6.814, 0.536, 21.315], [4.582, 0.949, 17.446], [5.47, 7.678, 24.927], [2.822, 7.603, 19.676], [8.282, 0.675, 24.976], [5.613, 6.042, 20.743], [2.702, 2.425, 23.164], [2.789, 10.382, 17.665], [4.151, 7.62, 21.137], [6.694, 4.212, 21.392], [0.223, 7.678, 24.922], [8.282, 4.176, 24.975], [4.175, 9.424, 24.552], [6.839, 7.675, 23.453], [7.263, 6.718, 16.614], [0.175, 5.931, 22.964], [6.393, 1.179, 13.442], [7.95, 2.425, 23.165], [7.883, 0.363, 17.493], [1.565, 0.826, 21.359], [5.975, 5.6, 17.568], [1.59, 4.175, 23.447], [7.894, 10.567, 19.581], [8.282, 7.674, 24.978], [5.471, 0.677, 24.926], [7.951, 5.926, 23.164], [6.057, 3.676, 17.012], [5.697, 2.455, 20.876], [7.953, 9.424, 23.165], [5.471, 4.177, 24.927], [4.174, 5.924, 24.553], [6.74, 7.58, 21.33], [1.52, 3.861, 21.237], [4.175, 2.424, 24.554], [6.349, 1.767, 17.371], [9.26, 9.08, 19.673], [0.176, 9.429, 22.964], [5.424, 5.93, 22.97], [4.266, 1.001, 20.739], [0.222, 4.176, 24.92], [3.03, 4.176, 24.975], [6.947, 2.078, 19.268], [1.226, 7.299, 15.083], [2.592, 6.736, 16.403], [4.271, 5.802, 16.156], [6.84, 0.674, 23.454], [1.761, 1.04, 18.923], [3.247, 8.619, 16.566], [4.521, 6.42, 18.893], [3.03, 0.675, 24.976], [5.085, 9.551, 20.832], [0.175, 2.43, 22.962], [2.704, 9.425, 23.161], [3.631, 9.353, 19.337], [9.426, 5.925, 24.549], [6.838, 4.176, 23.453], [5.424, 2.43, 22.969], [2.558, 2.482, 20.336], [6.371, 1.478, 15.281], [3.029, 7.675, 24.974], [0.641, 10.058, 20.122], [2.702, 5.925, 23.163], [7.469, 9.592, 13.643], [6.968, 5.663, 19.282], [10.126, 5.504, 14.283], [3.56, 3.118, 15.766], [3.232, 5.2, 10.675], [9.277, 6.759, 20.7], [4.266, 3.642, 20.303], [10.319, 1.836, 17.144], [1.769, 6.292, 18.282], [1.058, 5.164, 12.307], [6.289, 9.406, 19.258], [9.407, 3.281, 20.828], [5.878, 8.908, 16.542], [2.017, 0.779, 16.061], [9.593, 8.314, 17.008], [2.244, 9.579, 14.05]]}, "run_times": ["melt and quench of 2 cells with the learned potential PET-MAD, 64 runs (160 atoms): 1,939 to 7,159 s each on 4 vCPUs (AMD EPYC, Intel Xeon).", "r²SCAN relaxation, 127 runs (160 atoms): 325 to 2,593 s each on 16 vCPUs (AMD EPYC, Intel Xeon).", "HSE06 single point, 4 runs (160 atoms): 514 to 801 s each on 16 vCPUs (AMD EPYC, Intel Xeon)."]}